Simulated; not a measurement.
{"material": "amorphous Al₄₈Hf₄₂Si₅Zr₅ oxynitride with 33% N", "nominal_atomic_percent": {"Al": 19.12, "Hf": 16.73, "N": 19.86, "O": 40.31, "Si": 1.99, "Zr": 1.99}, "how_its_cells_were_made": "The learned potential PET-MAD-S 1.6 cooled 6 melts of about 99 atoms (starting temperature 4000 to 4500 K) at 89 to 98 K/ps, with its pressure corrected to DFT's, to 45% of their starting temperature, and then to 300 K in a few ps. VASP, in r²SCAN+rVV10 without spin, then relaxed each glass's atoms and volume at 0 K. Springs kept the hot anions from pairing. So fast a quench leaves more disorder than a real glass has, and the composition may really crystallise or unmix.", "cell": "Number 3 of 6. One cell's values scatter about the glass's.", "atoms_in_the_cell": {"Al": 19, "Hf": 16, "N": 19, "O": 40, "Si": 2, "Zr": 2}, "structure": {"method": "A learned potential's quench, last relaxed in r²SCAN+rVV10 by our DFT code.", "cubic_cell_side_angstrom": 10.615, "positions_angstrom": {"Al": [[1.51, 5.48, 6.78], [6.66, 3.11, 1.71], [3.45, 0.44, 5.15], [7.3, 5.42, 10.22], [7.87, 4.74, 4.57], [10.59, 4.33, 9.34], [4.48, 6.86, 0.81], [6.55, 0.06, 8.87], [6.18, 4.31, 7.0], [1.25, 1.1, 7.14], [9.34, 3.47, 2.5], [4.22, 1.94, 7.92], [2.72, 9.44, 0.69], [6.45, 9.34, 6.12], [2.06, 1.81, 10.13], [4.7, 1.36, 0.4], [4.02, 7.1, 6.59], [2.14, 6.86, 9.38], [6.44, 1.24, 5.8]], "Hf": [[4.57, 4.39, 9.71], [0.16, 9.26, 9.28], [8.14, 2.64, 9.79], [5.5, 9.9, 2.69], [9.28, 3.26, 6.77], [5.15, 5.53, 4.23], [6.31, 7.51, 8.24], [0.37, 6.1, 3.86], [8.56, 8.34, 3.9], [1.83, 4.77, 1.13], [2.84, 8.11, 3.31], [0.46, 9.05, 6.1], [8.82, 0.78, 4.12], [7.83, 9.64, 0.67], [9.78, 6.47, 0.84], [9.05, 6.77, 7.1]], "N": [[1.51, 4.97, 5.08], [2.66, 6.53, 7.64], [0.41, 2.3, 6.1], [7.61, 8.09, 6.72], [6.94, 8.47, 2.26], [4.1, 8.53, 1.57], [5.08, 2.13, 2.17], [3.2, 5.82, 10.57], [6.43, 3.79, 10.57], [8.93, 10.3, 2.29], [9.63, 9.85, 4.95], [7.3, 6.44, 3.97], [5.29, 6.01, 2.22], [10.34, 1.94, 3.11], [1.91, 8.6, 9.93], [10.51, 4.9, 2.02], [10.6, 7.91, 7.77], [6.69, 10.39, 4.52], [4.67, 3.68, 7.86]], "O": [[6.03, 0.13, 0.95], [7.6, 3.86, 3.0], [2.01, 6.42, 2.5], [9.65, 4.24, 4.37], [0.16, 10.52, 7.72], [6.24, 4.09, 5.23], [7.78, 6.24, 1.12], [1.64, 9.54, 2.21], [9.83, 7.5, 2.58], [0.03, 4.93, 7.61], [7.98, 0.61, 9.78], [8.23, 4.98, 6.35], [2.91, 1.75, 4.1], [2.48, 1.6, 8.33], [3.66, 2.8, 10.43], [0.64, 5.95, 10.09], [4.65, 1.27, 6.22], [9.73, 7.11, 5.19], [2.36, 3.15, 2.19], [6.58, 9.05, 9.52], [7.86, 6.3, 8.75], [9.04, 4.67, 10.22], [2.07, 10.51, 6.06], [3.97, 4.06, 3.88], [4.97, 8.61, 6.94], [0.58, 0.65, 10.53], [1.19, 3.41, 10.27], [8.37, 2.48, 1.2], [5.67, 6.38, 10.0], [8.0, 2.08, 5.53], [3.11, 0.53, 0.44], [9.38, 8.46, 10.59], [1.4, 7.97, 4.66], [6.79, 0.15, 7.16], [5.16, 1.06, 9.21], [9.83, 2.76, 8.67], [5.49, 6.05, 6.92], [3.94, 9.79, 4.05], [3.97, 7.05, 4.81], [7.39, 3.17, 7.89]], "Si": [[3.73, 2.74, 3.01], [6.79, 6.76, 2.38]], "Zr": [[0.21, 0.34, 1.86], [1.07, 3.05, 4.41]]}}, "density": {"method": "The volume that VASP's r²SCAN+rVV10 gave after the learned potential's quench.", "known_error": "It was 4% from the measured density (root mean square) in 45 oxide glasses and dense films.", "g_per_cm3": 6.27}, "thermal_conductivity": {"method": "Calculated by the harmonic theory of Allen and Feldman, in r²SCAN+rVV10 without spin, by our plane-wave PAW DFT code. That relaxed the cell's atoms again at its volume, to 0.003 eV/Å, and found its force constants by perturbation theory, at 500 eV and Γ. They were interpolated to 4×4×4 wavevectors, with the long-ranged forces of the Born charges. A mode's diffusivity sums its couplings to the others by the heat flux, and we gave that sum's delta function a Gaussian's standard deviation of 1.4 meV, which is four spacings of the lower half of the modes. The modes have Bose–Einstein statistics, and the structure is frozen at every temperature. Anharmonicity, the long free paths of sound waves, any electrons' heat and a film's interfaces are left out.", "known_error": "It usually reads low, and it failed its check on films. For about 55 bulk oxide glasses at room temperature, it gave a median 0.8 of the measured value, and 0.65 to 1.1 for eight in ten. About a quarter of those were measured as diffusivities, which we multiplied by our own heat capacities. For 19 oxide and nitride films the median was 0.8 too, but that range was 0.5 to 1.6, and it predicted the changes between one laboratory's films no better than assuming none. In–Zn and In–Ga–Zn oxides read 0.45 to 0.75, and no oxide of Hf or Zr could be checked. Other temperatures are nearly unchecked, and the cold values can be much lower still, as Si₃N₄'s was at 100 K.", "at_300_k_w_per_m_k": 0.786, "along_x_y_and_z_at_300_k_w_per_m_k": [0.787, 0.742, 0.827], "by_temperature_w_per_m_k": {"100 K": 0.327, "150 K": 0.486, "200 K": 0.614, "250 K": 0.712, "300 K": 0.786, "400 K": 0.881, "500 K": 0.936, "600 K": 0.97}}, "dielectric_response": {"method": "Perturbation theory in r²SCAN+rVV10 by our DFT code, on a shifted 2×2×2 mesh, with the ions' part from the harmonic modes at Γ. One soft mode can dominate that part in a cell.", "known_error": "These weren't themselves checked against measurements. In 356 oxide cells both constants were a median 2% above those of a method in VASP, whose static constant erred by about 25% against measured oxides. That one was 1.6 to 1.8 times too high for five of nine films with much La or Zr, and only 0.4 to 0.6 of the four highest measured constants, those of Nb₂O₅, SrTa₂O₆, LaLuO₃ and a bismuth borate.", "electronic_dielectric_constant": 4.25, "static_dielectric_constant": 14.3, "mean_born_charges_e": {"Al": 2.87, "Hf": 4.57, "N": -2.7, "O": -2.29, "Si": 3.24, "Zr": 4.38}}, "run_times": ["r²SCAN+rVV10 relaxation, perturbation theory with a field and Allen–Feldman sums in our DFT code (98 atoms): 607 s on 16 vCPUs (AMD EPYC)."]}